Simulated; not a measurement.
{"formula": "Ca2MgWO6", "space_group": "I4/m", "property": "band gap under pressure", "method": {"name": "r²SCAN, from cells of slightly less and more volume with the shape and atoms relaxed, at 0 K", "program": "dft", "known_error": "In our tests of r²SCAN on nine mostly stiff crystals without moments, the gap's dE/d ln V was on average 1.0 eV from the measured one and its dE/dP 7 meV per GPa, though a soft crystal's error per GPa can be many times that."}, "notes": ["The slopes leave out spin–orbit coupling, which can change them.", "The remaining notes are on the crystal's structure and ground state.", "In a wide-gap oxide of Ti, V, Nb, Ta, Mo or W, the gap in r²SCAN is typically 0 to 15% below the measured edge of absorption, by our tests."], "caution": "Some of these results are doubtful; see the notes after them.", "structure": {"cell": {"a": 5.43, "c": 7.849}, "sites": [["Ca", "4d", 0, 0.5, 0.25], ["Mg", "2a", 0, 0, 0], ["W", "2b", 0, 0, 0.5], ["O", "4e", 0, 0, 0.2565], ["O", "8h", 0.1948, 0.3238, 0]], "relaxed_in": "r²SCAN", "starting_structure": "a calculated one from the Open Quantum Materials Database"}, "values": {"gap_slope_with_pressure_meV_per_GPa": 14.9, "gap_slope_with_log_volume_eV": -2.21, "least_direct_gap_slope_with_log_volume_eV": -2.27, "hydrostatic_bulk_modulus_GPa": 148}, "ground_state": {"method": "r²SCAN", "program": "dft", "energy_above_hull_meV_per_atom": 33, "band_gap_eV": 3.68, "band_gap_with_spin_orbit_eV": 3.64, "magnetic_order": "none"}, "notes_on_the_results": {"notes": ["With 2% less and more volume (steps of 0.02 in ln V), and the shape and atoms relaxed, the pressure changes by +3.10 and −2.83 GPa, which is a bulk modulus of 148 GPa. Each 1% of volume changes a by 0.39% and c by 0.21%.", "The r²SCAN gap changes by +45 meV when squeezed and by −43 meV when stretched, so dE/d ln V is −2.21 eV and dE/dP is 14.9 meV per GPa.", "The least direct gap changes by +47 meV when squeezed and by −44 meV when stretched, so its dE/d ln V is −2.27 eV and its dE/dP is 15.3 meV per GPa.", "A small strain leads to a lower energy, so the structure may be unstable, and these results are for it with its symmetry kept.", "The remaining notes are on the crystal's structure and ground state.", "The crystal lies 33 meV per atom above another structure of this formula, a measured one (COD 2013468) in space group P2_1/c."]}, "run_times": {"this_property": ["r²SCAN relaxation in a fixed cell, 5 runs (10 atoms, 7×7×7 k-mesh): from 5 s (3 steps) to 11 s (4 steps) on 16 vCPUs (Intel Xeon), summing to 37 s.", "r²SCAN single point with band energies, 3 runs (10 atoms, 75 k-points): from 10 s to 12 s (both of those: bands at 43 k-points) on 4 vCPUs (Intel Xeon), summing to 32 s.", "Together these used 12 vCPU-minutes."]}}